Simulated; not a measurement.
{"formula": "Cr2S3", "space_group": "R-3", "property": "magnetic ground state among collinear orders", "method": {"name": "r²SCAN", "program": "dft", "known_error": "On insulators without a U in our tests, it told rightly whether a magnet has a net moment or is an antiferromagnet in 124 of 135, missed measured ordered moments by 0.4 μB on average, and gave an order to 9 of 22 that really have none."}, "notes": ["The moments are spins alone, and a site's is that within a sphere whose radius is about 0.4 of its atom's shortest bond.", "A label such as Cr1 counts that element's sites, in the structure's order."], "caution": "Some of these results are doubtful; see the notes after them.", "structure": {"cell": {"a": 5.957, "c": 16.807}, "sites": [["Cr", "3a", 0, 0, 0], ["Cr", "3b", 0, 0, 0.5], ["Cr", "6c", 0, 0, 0.1735], ["S", "18f", 0.0058, 0.3247, 0.0867]], "relaxed_in": "r²SCAN", "starting_structure": "a calculated one from the Materials Project"}, "values": {"magnetic_order": "ferrimagnetic", "kind_of_order_is_decided_in_this_method": false, "net_moment_μB_per_formula_unit": 0.0, "site_moments_μB": {"Cr1": 2.63, "Cr2": 2.65, "Cr3": -2.63}, "list_of_orders": [{"order": "spins opposed in none of the Cr1–Cr3 pairs at 3.01 Å, all of the Cr2–Cr3 pairs at 3.48 Å and all of the Cr1–Cr2 pairs at 4.47 Å", "energy_meV_per_magnetic_atom": -4.8}, {"order": "the ground state's order (spins opposed in all of the Cr1–Cr3 pairs at 3.01 Å, all of the Cr2–Cr3 pairs at 3.48 Å and none of the Cr1–Cr2 pairs at 4.47 Å)", "energy_meV_per_magnetic_atom": -0.8}, {"order": "spins opposed in half of the Cr1–Cr3 pairs at 3.01 Å, all of the Cr2–Cr3 pairs at 3.48 Å and half of the Cr1–Cr2 pairs at 4.47 Å", "energy_meV_per_magnetic_atom": -0.8}, {"order": "parallel spins", "energy_meV_per_magnetic_atom": 0}]}, "measured": ["The measured magnetic order is ferrimagnetic, at low temperature (quoted by Zhang et al., Nanomaterials, 2026).", "A real order can be non-collinear, or repeat over a longer distance than any of the few arrangements that are calculated."], "ground_state": {"method": "r²SCAN", "program": "dft", "energy_above_hull_meV_per_atom": 0}, "notes_on_the_results": {"notes": ["By their coarse meshes of k-points, the list's energies can be several meV off.", "The magnetic order is undecided, since the runs disagree on how the lowest states rank. One of them has a net moment of 3.0 μB per formula unit, and the values are for another. Its opposed Cr moments are equal, as in an antiferromagnet, and it counts as ferrimagnetic only because no symmetry relates their sites. Spins are opposed in all of the Cr1–Cr3 pairs at 2.92 Å and in all of the Cr2–Cr3 pairs at 3.44 Å.", "This is the lowest state found from 13 collinear starts. The list's distances and energies, per Cr, are from rougher runs with fewer k-points, on the structure relaxed from parallel spins. With the two compared states relaxed and with the full k-points, this state lies 18.8 meV per Cr below parallel spins. The order that is lowest in the list was relaxed too, and ended clearly higher. The list leaves out further states, from +2.3 up.", "This order ends lower than in the list, after a relaxation that strains the crystal by up to 1.1% and shifts atoms by up to 0.08 Å.", "Without a U, the gap in r²SCAN of a compound with moments on an open d shell can be several times too narrow."]}}